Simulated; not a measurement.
{"formula": "Na3Sc2InSe6", "space_group": "C2/m", "property": "Bader charges", "method": {"name": "r²SCAN, with Bader's analysis of the density", "program": "our DFT code", "known_error": "In our tests on over 100 crystals, our DFT code's and VASP's mean charges of an element differed by 0.01 e in the median, and by about 0.3 e at most, in perchlorates, where our DFT code's match a calculation with all the electrons."}, "notes": ["A Bader charge is not an oxidation state: in a salt it's usually smaller, and in an alloy it also counts how the atoms share the space.", "Our own script averages the atoms' charges, and gives any maximum of the density on a bond between two like atoms of a non-metal or metalloid to those atoms.", "The remaining notes are on the crystal's structure and ground state.", "The gap in r²SCAN is typically 20 to 30% too narrow, by our tests."], "structure": {"cell": {"a": 6.85, "b": 11.864, "c": 7.276, "beta": 108.28}, "sites": [["Na", "2a", 0, 0, 0], ["Na", "4g", 0, 0.3354, 0], ["Sc", "4h", 0, 0.167, 0.5], ["In", "2d", 0, 0.5, 0.5], ["Se", "4i", 0.2362, 0, 0.7207], ["Se", "8j", 0.2424, 0.3314, 0.7211]], "relaxed_in": "r²SCAN", "starting_structure": "a calculated one from the Alexandria database"}, "values": {"mean_charges_e": {"Na": 0.86, "Sc": 1.83, "In": 1.29, "Se": -1.26}, "mean_basin_volumes_Å3": {"Na": 9.5, "Sc": 10.9, "In": 16.5, "Se": 35.7}}, "ground_state": {"method": "r²SCAN", "program": "our DFT code", "energy_above_hull_meV_per_atom": 16, "magnetic_order": "none"}, "run_times": {"this_property": ["Our DFT code, r²SCAN single point with Bader charges (12 atoms, 160 k-points): 43 s on 4 vCPUs (Intel Xeon)."]}}